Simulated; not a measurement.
{"material": "amorphous SiO₂/largely crystalline HfO₂ with an oxide layer of 75% Ho and 25% Gd", "family": "dipole layers between amorphous silica and largely crystalline hafnia", "design": {"dopant": "Ho", "codopant": "Gd", "share": 25}, "added_cations_1e14_per_cm2": {"Gd": 1.81, "Ho": 5.44}, "method": "Learned potentials made this structure. NEP89 quenched the two films, and PET-MAD relaxed them, and then, with every mass set to 25 u, melted the middle of the stack at 5000 K, held it at 3200 K for 4.5 ps, cooled it to 1400 K in 9 ps and then to 100 K, and relaxed it. r²SCAN in VASP at 420 eV (PAW, Γ point, dipole correction) then relaxed it for up to 12 steps, towards 0.12 eV/Å. Atoms tagged 0 stayed where the potentials put them, and those tagged 2 moved as one body. A threshold shift is the vacuum step of a blank, which is the same stack with a layer of HfO₂, less this stack's. The learned potential is poor for open 4f shells, so it melted Y in place of Gd, and only the DFT relaxation tells the two apart. There Gd is trivalent, with its 4f electrons held in the core, so their levels are left out of the gap. The learned potential is poor for open 4f shells, so it melted Y in place of Ho, and only the DFT relaxation tells the two apart. There Ho is trivalent, with its 4f electrons held in the core, so their levels are left out of the gap. Our DFT code has no PAW file of Eu, Gd or Yb with 4f in the core, so VASP calculated these cells. The undoped ones are our DFT code's.", "check_against_measurements": "This method missed its check: for six elements, differences between mean shifts were 0.32 V off, where 0.25 was allowed and predicting no change gives 0.44. That supports a large change's direction, and not its size. The other quantities are unchecked. Measured with Gd alone, in other stacks: about −0.35 V from a cap of unknown dose, though +0.11 V without the gate's silicon overlayer (Caraveo-Frescas et al., Applied Physics Letters, 2012). No measured shift was compared for Ho.", "limits": "There is no silicon channel, gate metal or fixed charge, and the layer was put at the interface by hand. The potentials have no explicit long-range electrostatics. PET-MAD's energies favour large dipoles more than r²SCAN's do, so it probably exaggerates differences between layers. The slab's free faces can set its gap. The melt's height is fixed by an assumed volume for each oxide, which the added thickness mostly repeats.", "note": "This is one small glass. Its step scatters from glass to glass by 0.6 to 1.2 V, depending on the layer, so only the mean of many is a prediction. A state's shares are of its weight inside VASP's PAW spheres, and another division would give other shares.", "caution": "Some of these results are doubtful; see the notes after them.", "zero_of_the_shifts": "The blank only adds HfO₂ to HfO₂, which should shift nothing, yet its vacuum step lies 0.26 ± 0.05 V from that of the stack with no layer, for an unknown cause. So the zero of these shifts is unsure by about that much, and those from the blank were mostly more negative than the measured ones. This layer's mean shift is negative from the blank and positive from the stack with no layer, so the calculation doesn't show which way it moves a threshold.", "threshold_shift_of_all_cells_V": {"mean": -0.245, "standard_error": 0.076, "cells": 127, "mean_from_the_stack_with_no_layer": 0.015}, "r2SCAN": {"vacuum_step_hafnia_less_silica_eV": -1.077, "slab_gap_eV": 3.581, "highest_filled_state_shares": {"O": 0.82, "Si": 0.0, "Hf": 0.0, "Ho": 0.17, "Gd": 0.0}, "lowest_empty_state_shares": {"O": 0.15, "Si": 0.0, "Hf": 0.85, "Ho": 0.0, "Gd": 0.0}, "threshold_shift_V": -0.448, "largest_force_left_eV_per_angstrom": 0.05, "dopants": {"Gd": {"effective_coordination_number": 6.08, "oxygen_bond_angstrom": 2.324, "share_of_its_oxygens_on_Si": 0.21, "share_of_its_oxygens_on_Hf": 0.79}, "Ho": {"effective_coordination_number": 4.62, "oxygen_bond_angstrom": 2.212, "share_of_its_oxygens_on_Si": 0.46, "share_of_its_oxygens_on_Hf": 0.54}}, "Si_O_Si_bridges": 41, "oxygens_on_one_Si": 14, "O_O_bonds": 0}, "structure_from_the_learned_potentials": {"cell_angstrom": [10.5, 10.5, 29.0], "elements": "O Si Si O O O Si O O O O Si O Si Si O Si Si O O O Si Si O O O O O O O O O Si O O O Si Si O O O Si O O O O Si O Si O Si O O O O Si O O Si Si O O Si Si O O Si O Si O O O Hf O O Hf O O Hf O O O Hf Hf Hf O O Hf O O Hf O O Hf O O O Hf O O O O O O Hf Hf O O O O O O O O O O O Hf Hf O O O O O O Hf Hf O O Hf O O Hf Hf Hf O O O O Hf O Hf Hf Hf Ho Ho O O O O O O O Ho O O Gd O Gd Ho O O Ho Ho", "tags": "11011110011110101111101110110111100101000000001100000110011111001001000012212211222112212211122211111112211121121222122111212212221122222111122111111111111111111111", "positions_angstrom": [[1.267, 2.316, 9.388], [1.804, 7.991, 9.208], [0.545, 3.571, 8.719], [4.174, 3.951, 15.096], [0.214, 4.693, 9.921], [8.844, 6.431, 18.246], [6.63, 3.269, 11.025], [4.433, 6.752, 5.132], [5.133, 9.379, 5.628], [8.63, 8.804, 10.532], [4.859, 5.503, 9.366], [10.2, 6.18, 10.288], [9.631, 6.341, 11.796], [8.955, 9.348, 6.768], [3.383, 10.031, 11.021], [5.259, 4.156, 5.188], [8.156, 5.206, 15.498], [8.64, 7.803, 11.892], [0.443, 2.548, 11.88], [5.709, 2.213, 10.101], [7.776, 4.961, 13.821], [8.358, 6.497, 8.022], [0.631, 1.742, 14.808], [7.567, 2.496, 12.06], [5.98, 4.505, 11.966], [4.256, 7.725, 7.569], [8.857, 6.47, 9.497], [9.812, 2.61, 14.363], [6.817, 6.023, 7.946], [3.454, 9.349, 12.455], [0.35, 1.557, 16.414], [5.421, 6.196, 13.966], [5.839, 0.718, 9.386], [9.848, 2.943, 7.745], [9.446, 10.3, 7.982], [2.744, 8.982, 9.973], [4.066, 5.213, 5.566], [0.836, 1.527, 10.762], [5.896, 3.523, 7.598], [5.955, 1.586, 5.673], [10.474, 4.151, 5.455], [6.244, 3.152, 6.052], [1.408, 8.662, 7.806], [2.59, 8.597, 5.565], [10.284, 9.016, 5.843], [8.441, 7.936, 7.342], [6.547, 5.713, 12.924], [10.117, 0.443, 10.429], [6.064, 0.06, 6.286], [7.864, 3.404, 5.866], [1.165, 8.214, 6.272], [2.559, 4.74, 5.118], [1.379, 4.453, 7.622], [7.415, 0.336, 9.559], [0.324, 0.21, 14.346], [1.242, 4.994, 6.07], [0.971, 6.608, 6.101], [2.482, 6.536, 9.083], [3.742, 2.405, 15.044], [8.911, 10.189, 9.621], [4.777, 10.431, 10.331], [7.188, 4.185, 9.773], [9.262, 3.897, 6.53], [3.867, 6.323, 8.359], [2.126, 0.599, 11.218], [5.434, 0.229, 7.786], [4.122, 8.143, 5.971], [0.585, 7.544, 10.174], [6.134, 4.733, 8.66], [9.126, 5.378, 7.172], [7.634, 10.082, 6.129], [3.843, 5.244, 7.165], [3.717, 2.409, 18.482], [5.508, 7.76, 22.065], [5.506, 10.483, 21.872], [10.493, 7.655, 18.286], [9.007, 7.759, 22.064], [7.259, 5.273, 23.826], [7.172, 7.689, 18.494], [7.306, 1.09, 20.17], [9.01, 10.483, 21.872], [0.257, 2.833, 23.876], [9.007, 3.98, 23.453], [8.822, 5.109, 19.771], [5.378, 0.102, 16.11], [3.756, 5.274, 23.826], [9.005, 2.509, 22.064], [3.847, 7.934, 17.733], [3.756, 8.082, 23.878], [7.257, 2.832, 23.882], [8.913, 10.294, 19.754], [9.714, 5.463, 15.502], [7.118, 3.968, 19.61], [9.009, 9.23, 23.455], [0.258, 8.082, 23.878], [0.258, 0.024, 23.829], [8.751, 8.976, 18.067], [0.413, 2.173, 18.33], [9.118, 0.987, 18.138], [5.415, 6.553, 18.09], [7.157, 6.444, 20.182], [0.129, 8.286, 16.439], [0.345, 9.153, 19.602], [0.256, 5.274, 23.826], [2.008, 3.98, 23.453], [5.206, 5.307, 16.13], [3.782, 1.704, 16.507], [7.19, 9.06, 20.017], [7.257, 0.022, 23.829], [3.827, 1.099, 20.23], [5.804, 9.145, 17.854], [9.009, 5.233, 21.869], [3.865, 6.441, 20.227], [2.008, 10.482, 21.872], [5.508, 5.234, 21.87], [5.508, 2.509, 22.066], [5.543, 1.231, 18.22], [5.508, 3.98, 23.453], [7.257, 6.645, 22.353], [0.147, 6.226, 20.122], [5.066, 1.594, 14.441], [9.556, 3.621, 18.678], [2.008, 2.508, 22.064], [0.239, 1.188, 20.209], [3.757, 2.833, 23.879], [3.757, 1.393, 22.354], [5.378, 5.081, 19.681], [7.258, 8.081, 23.88], [2.006, 5.233, 21.87], [2.008, 9.229, 23.454], [1.919, 3.542, 18.241], [5.088, 3.999, 17.748], [0.256, 6.644, 22.352], [5.508, 9.23, 23.455], [0.256, 1.394, 22.353], [2.007, 7.76, 22.062], [3.757, 0.024, 23.83], [3.681, 9.149, 19.412], [2.112, 0.965, 18.362], [2.067, 10.246, 19.856], [5.858, 9.366, 14.75], [7.256, 1.394, 22.355], [3.757, 6.645, 22.352], [5.564, 10.342, 19.695], [1.311, 6.41, 15.402], [7.357, 2.325, 14.256], [7.406, 0.865, 15.958], [3.714, 6.604, 16.065], [7.093, 6.254, 16.133], [7.509, 3.753, 16.032], [1.952, 6.996, 18.071], [1.968, 7.98, 14.165], [3.722, 9.273, 16.311], [1.004, 9.28, 12.924], [7.206, 7.042, 12.168], [2.186, 2.187, 14.48], [4.198, 8.137, 14.229], [3.88, 3.794, 19.977], [7.416, 2.494, 18.006], [9.424, 10.178, 16.207], [1.386, 5.171, 13.742], [9.393, 8.601, 13.035], [10.256, 4.29, 13.006], [2.135, 5.27, 19.641]]}, "structure_after_r2SCAN": {"cell_angstrom": [10.5, 10.5, 29.0], "elements": "O Si Si O O O Si O O O O Si O Si Si O Si Si O O O Si Si O O O O O O O O O Si O O O Si Si O O O Si O O O O Si O Si O Si O O O O Si O O Si Si O O Si Si O O Si O Si O O O Hf O O Hf O O Hf O O O Hf Hf Hf O O Hf O O Hf O O Hf O O O Hf O O O O O O Hf Hf O O O O O O O O O O O Hf Hf O O O O O O Hf Hf O O Hf O O Hf Hf Hf O O O O Hf O Hf Hf Hf Ho Ho O O O O O O O Ho O O Gd O Gd Ho O O Ho Ho", "tags": "11011110011110101111101110110111100101000000001100000110011111001001000012212211222112212211122211111112211121121222122111212212221122222111122111111111111111111111", "positions_angstrom": [[1.27, 2.306, 9.362], [1.796, 8.008, 9.214], [0.545, 3.571, 8.719], [4.198, 3.906, 14.918], [0.219, 4.7, 9.909], [8.811, 6.425, 18.054], [6.603, 3.233, 10.974], [4.433, 6.752, 5.132], [5.133, 9.379, 5.628], [8.605, 8.799, 10.483], [4.861, 5.503, 9.364], [10.197, 6.176, 10.291], [9.619, 6.345, 11.794], [8.955, 9.348, 6.768], [3.354, 10.081, 11.011], [5.259, 4.156, 5.188], [8.117, 5.175, 15.346], [8.586, 7.793, 11.84], [0.375, 2.591, 11.813], [5.662, 2.216, 10.044], [7.757, 4.949, 13.676], [8.358, 6.497, 8.022], [0.62, 1.706, 14.642], [7.537, 2.443, 11.991], [5.926, 4.461, 11.885], [4.256, 7.725, 7.569], [8.854, 6.456, 9.497], [9.769, 2.557, 14.244], [6.817, 6.023, 7.946], [3.396, 9.381, 12.432], [0.358, 1.514, 16.25], [5.394, 6.156, 13.86], [5.824, 0.711, 9.372], [9.848, 2.943, 7.745], [9.446, 10.3, 7.982], [2.69, 9.04, 9.973], [4.066, 5.213, 5.566], [0.814, 1.543, 10.741], [5.896, 3.523, 7.598], [5.955, 1.586, 5.673], [10.474, 4.151, 5.455], [6.244, 3.152, 6.052], [1.408, 8.662, 7.806], [2.59, 8.597, 5.565], [10.284, 9.016, 5.843], [8.441, 7.936, 7.342], [6.511, 5.676, 12.811], [10.118, 0.427, 10.42], [6.064, 0.06, 6.286], [7.864, 3.404, 5.866], [1.165, 8.214, 6.272], [2.559, 4.74, 5.118], [1.379, 4.453, 7.622], [7.406, 0.355, 9.545], [0.312, 0.169, 14.189], [1.242, 4.994, 6.07], [0.971, 6.608, 6.101], [2.495, 6.562, 9.097], [3.734, 2.369, 14.862], [8.898, 10.196, 9.608], [4.767, 10.426, 10.324], [7.203, 4.158, 9.748], [9.262, 3.897, 6.53], [3.867, 6.323, 8.359], [2.116, 0.658, 11.208], [5.434, 0.229, 7.786], [4.122, 8.143, 5.971], [0.575, 7.548, 10.174], [6.134, 4.733, 8.66], [9.126, 5.378, 7.172], [7.634, 10.082, 6.129], [3.843, 5.244, 7.165], [3.676, 2.398, 18.291], [5.475, 7.765, 21.844], [5.474, 10.489, 21.651], [10.454, 7.654, 18.118], [8.974, 7.765, 21.843], [7.226, 5.279, 23.606], [7.142, 7.679, 18.307], [7.277, 1.089, 19.955], [8.977, 10.488, 21.651], [0.224, 2.838, 23.656], [8.975, 3.986, 23.232], [8.795, 5.116, 19.573], [5.331, 0.05, 15.95], [3.724, 5.28, 23.606], [8.973, 2.514, 21.843], [3.806, 7.879, 17.597], [3.724, 8.088, 23.658], [7.224, 2.837, 23.661], [8.873, 10.284, 19.558], [9.679, 5.419, 15.341], [7.089, 4.003, 19.416], [8.976, 9.235, 23.234], [0.225, 8.087, 23.657], [0.226, 0.03, 23.608], [8.717, 8.964, 17.897], [0.392, 2.161, 18.145], [9.118, 0.965, 17.95], [5.393, 6.533, 17.91], [7.129, 6.459, 19.986], [0.091, 8.274, 16.279], [0.318, 9.17, 19.394], [0.224, 5.28, 23.606], [1.975, 3.985, 23.232], [5.17, 5.275, 15.966], [3.75, 1.681, 16.333], [7.155, 9.067, 19.823], [7.224, 0.028, 23.608], [3.787, 1.094, 20.032], [5.764, 9.115, 17.683], [8.976, 5.239, 21.648], [3.819, 6.435, 19.999], [1.976, 10.488, 21.651], [5.475, 5.239, 21.65], [5.475, 2.514, 21.845], [5.48, 1.189, 18.041], [5.475, 3.986, 23.233], [7.224, 6.65, 22.132], [0.109, 6.243, 19.929], [5.064, 1.542, 14.289], [9.566, 3.616, 18.555], [1.975, 2.514, 21.843], [0.222, 1.191, 20.012], [3.725, 2.838, 23.659], [3.724, 1.399, 22.134], [5.339, 5.07, 19.484], [7.225, 8.087, 23.66], [1.974, 5.239, 21.649], [1.975, 9.235, 23.233], [1.891, 3.532, 18.059], [5.062, 3.975, 17.573], [0.224, 6.649, 22.132], [5.476, 9.236, 23.234], [0.223, 1.399, 22.133], [1.974, 7.766, 21.841], [3.725, 0.029, 23.609], [3.641, 9.148, 19.226], [2.084, 0.969, 18.175], [2.034, 10.252, 19.658], [5.801, 9.326, 14.593], [7.224, 1.4, 22.134], [3.724, 6.65, 22.132], [5.513, 10.314, 19.502], [1.274, 6.36, 15.292], [7.327, 2.252, 14.15], [7.375, 0.791, 15.808], [3.646, 6.537, 15.945], [7.062, 6.225, 15.986], [7.473, 3.719, 15.855], [1.901, 6.974, 17.906], [1.847, 7.876, 13.986], [3.681, 9.219, 16.176], [0.924, 9.221, 12.797], [7.158, 6.999, 12.039], [2.176, 2.144, 14.308], [4.12, 8.077, 14.105], [3.846, 3.793, 19.776], [7.371, 2.456, 17.858], [9.417, 10.165, 16.052], [1.375, 5.043, 13.726], [9.312, 8.607, 12.989], [10.201, 4.285, 12.978], [2.089, 5.256, 19.442]]}, "notes_on_the_results": {"known_limit": "Where our DFT code holds a lanthanide's 4f shell in the core, it uses pslibrary's PAW files with an added f projector. That projector was set by agreement with VASP, so a repeat in VASP isn't wholly independent. "}, "run_times": ["melt and quench of 2 cells with the learned potential PET-MAD, 64 runs (164 atoms): 2,476 to 5,236 s each on 4 vCPUs (AMD EPYC, Intel Xeon).", "r²SCAN relaxation in VASP, 128 runs (164 atoms): 1,748 to 6,874 s each on 16 vCPUs (AMD EPYC, Intel Xeon).", "HSE06 single point in VASP, 4 runs (164 atoms): 1,313 to 2,103 s each on 16 vCPUs (AMD EPYC, Intel Xeon)."]}